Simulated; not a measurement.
{"step": "CH2CHCCH* + O* → CHCHCCH* + OH*", "face": "Rh(211)", "about": "Part of a network of reactions for the thermal atomic layer deposition of Rh on itself. The slab was cut from the crystal at rev-vdW-DF2's lattice (a = 3.811 Å), and is 8.4 Å thick, with its lowest 50% of atoms held. It has (111) terraces three atoms wide, between (100) steps. In rev-vdW-DF2's tests of this slab with Cl, CO and an adatom, a finer k-mesh than the energies' moved an energy of adsorption by up to 0.02 eV (1.3%), a wider cell (where the site was the same) by 0.006 eV (0.4%), and more held layers by 0.03 eV (1.7%), where the percentages are of those energies' mean size. The clean slab has no moment in rev-vdW-DF2, but r²SCAN+rVV10 has a magnetic state that is 2 meV an atom lower, which isn't used.", "method": "Plane-wave PAW DFT in our DFT code. rev-vdW-DF2 made the structures and vibrations, from starts that learned potentials proposed, and r²SCAN+rVV10, optB88-vdW and RPBE are single points on those structures. optB88-vdW is close kin to rev-vdW-DF2, so their agreement shows little, and RPBE has no dispersion, so it binds large fragments too weakly. A star marks what is adsorbed. Each fragment is alone in its cell on a clean face, where a film that grows is crowded and rough. Energies are electronic, with no zero-point energy unless they say so. The slab is Rh72, with its lowest 36 atoms held, in a cell of 1.07 nm² by 25 Å, with a dipole correction. Its k-mesh is 2×2 shifted for structures and 3×3 for energies, which are extrapolated from a Gaussian smearing of 0.2 eV. Each energy had a search for lower electronic states. rev-vdW-DF2's also tested for a magnet, and the other methods have spin only where it found one. Wavenumbers are with the slab held still, so by the reduced mass the stretch of a bond to one of its atoms is too low, by up to about half where that atom is much the lighter. Reactants and products are each at their lowest found, and apart, from runs that aren't among those timed here. Atoms count as bonded within 1.22 times the sum of their covalent radii plus 0.1 Å, and hollows of different stacking aren't told apart.", "search": "The learned potential PET-MAD began 18 scans and 40 guesses with the bonds half made, and refined the lowest, which it also tried at 24 other places. Another learned potential climbed from 32 copies of the lowest tops. DFT tried 4 of the lowest paths, and a lower one may exist. Moves between sites and conformers are taken to be faster than the step. One calculator jumped between all these structures, which is the likely cause of any warning on its trajectory's energy.", "known_errors": ["Against 15 barriers of small molecules on Ru, Rh, Ir and NiAl, derived from measurements (three are those of functionals that match molecular beams, one of them RPBE), the mean absolute error was 0.41 eV (46% of the mean size) in rev-vdW-DF2, 0.50 (55%) in r²SCAN+rVV10, 0.35 (39%) in optB88-vdW and 0.16 (18%) in RPBE. On average rev-vdW-DF2 put the 7 from the gas 0.56 eV (77%) too low, the 5 splittings on the surface 0.29 eV (31%) too low and the 3 recombinations 0.28 eV (22%) too high. In rev-vdW-DF2, 29 differences between them of over 0.2 eV (0.87 on average) were 58% off, and 86% had the right sign. So rev-vdW-DF2 missed our pass mark (0.2 eV and 25%, with differences under 50% off and 85% right in sign). RPBE met it. Trends between faces are barely tested. No measured case had a halogen, a precursor or a large ligand, or was on Mo or a silicide.", "A random 162 steps were searched again on PET-MAD alone, about three times as hard and from another seed. In rev-vdW-DF2 its top was over 0.1 eV lower (about 14% of a typical barrier) in 24, and that much higher in 11. Only 10 of the lower ones were converged saddles that lead to the products, and those were at most 0.5 eV lower.", "As a test of the program alone, VASP made r²SCAN+rVV10 single points on the same structures for 1099 steps of smaller fragments without spin. Its barriers differed from our DFT code's by a mean 0.004 eV (0.6% of their mean size), and by at most 0.03."], "outcome": "The top is a saddle that was converged on DFT's forces, with a negative curvature along its mode. DFT relaxations from its two sides gave the structures before and after it. Those could stop at 0.05 eV/Å, so either may be a shelf and no true minimum.", "top_above_the_reactants_eV": {"rev-vdW-DF2": 1.29, "r²SCAN+rVV10": 1.27, "optB88-vdW": 1.35, "RPBE": 1.53, "range": "0.26 eV, 19% of their mean size (0.08 eV without RPBE)"}, "reaction_energy_eV": {"rev-vdW-DF2": -0.15, "r²SCAN+rVV10": -0.27, "optB88-vdW": -0.09, "RPBE": -0.07, "range": "0.20 eV, 138% of their mean size (0.18 eV without RPBE)", "signs": "agree"}, "rates": {"about": "By transition-state theory, at kT/h over the highest in free energy of the top and the two sides, with no tunnelling, diffusion or count of equivalent paths. Where two fragments meet, a constant is per site, and is to be multiplied by both coverages. The adsorbate's atoms vibrate harmonically on a rigid slab, with imaginary modes and those under 50 cm⁻¹ raised to that, which understates the entropy of what is loosely bound.", "°C": [200, 300, 400], "forward": {"rev-vdW-DF2_zero_point_change_to_the_top_eV": -0.16, "rev-vdW-DF2_prefactor_over_the_top_at_300_°C_per_s": "4.5e+12", "log10_rate_constant_per_s": {"rev-vdW-DF2": [0.6, 2.7, 4.2], "r²SCAN+rVV10": [0.7, 2.9, 4.4], "optB88-vdW": [-0.1, 2.2, 3.8], "RPBE": [-2.0, 0.6, 2.4], "range": [2.7, 2.3, 2.0], "range_without_RPBE": [0.8, 0.7, 0.6]}}, "backward": {"rev-vdW-DF2_zero_point_change_to_the_top_eV": -0.13, "rev-vdW-DF2_prefactor_over_the_top_at_300_°C_per_s": "2.2e+12", "log10_rate_constant_per_s": {"rev-vdW-DF2": [-1.5, 0.9, 2.6], "r²SCAN+rVV10": [-2.7, 0.0, 1.8], "optB88-vdW": [-1.6, 0.8, 2.5], "RPBE": [-3.3, -0.6, 1.3], "range": [1.8, 1.5, 1.3], "range_without_RPBE": [1.2, 0.9, 0.8]}}}, "in_rev-vdW-DF2": {"apart": {"CH2CHCCH*": "C to 2 Rh (×2); C to 1 Rh (×2)", "O*": "O to 2 Rh", "CHCHCCH*": "C to 2 Rh (×2); C to 1 Rh; C to 3 Rh", "OH*": "O to 2 Rh"}, "along_the_path": {"before": {"eV_against_the_top_on_the_structures_mesh": -0.74, "parting_C6–H8_Å": 1.1, "forming_H8–O9_Å": 1.95, "bonded": "C to 2 Rh (×2); C to 1 Rh (×2); O to 3 Rh"}, "top": {"eV_against_the_top_on_the_structures_mesh": 0.0, "parting_C6–H8_Å": 1.46, "forming_H8–O9_Å": 1.18, "bonded": "C to 2 Rh (×3); C to 1 Rh; O to 3 Rh"}, "after": {"eV_against_the_top_on_the_structures_mesh": -0.3, "parting_C6–H8_Å": 2.23, "forming_H8–O9_Å": 0.99, "bonded": "C to 2 Rh (×3); C to 1 Rh; O to 3 Rh"}}, "at_the_top": {"bonds_to_the_slab_Å": {"C1–Rh(s)": [2.05, 2.1], "C3–Rh(s)": [2.03, 2.11], "C4–Rh(s)": [2.19], "C6–Rh(s)": [2.07, 2.49], "O9–Rh(s)": [2.06, 2.12, 2.16]}, "own_bonds_Å": {"C1–H2": 1.1, "C1–C3": 1.44, "C3–C4": 1.44, "C4–H5": 1.1, "C4–C6": 1.43, "C6–H7": 1.1, "H8–O9": 1.18}, "bader_charge_e": -1.1, "bader_charges_e": {"C1": -0.22, "H2": 0.06, "C3": -0.19, "C4": -0.07, "H5": 0.05, "C6": -0.31, "H7": 0.04, "H8": 0.44, "O9": -0.89}, "work_function_eV": {"clean": 5.15, "with_it": 4.71}, "d_band_centre_of_the_bonded_atoms_when_clean_eV": -1.77, "largest_move_of_a_slab_atom_Å": 0.16, "wavenumbers_cm-1": "1247i 164 232 273 311 332 369 402 449 474 497 564 600 716 735 855 944 998 1030 1107 1122 1215 1224 1342 2951 2965 2980", "structure_Å": "C1 0.00 0.00 0.61; H2 0.68 0.00 1.48; C3 -1.17 0.83 0.56; C4 -2.11 1.04 1.64; H5 -1.81 0.65 2.63; C6 -3.39 1.66 1.53; H7 -3.95 1.68 2.48; H8 -3.11 3.00 1.01; O9 -2.74 3.97 0.45; Rh(s) 0.73 -0.16 -1.30; Rh(s) -0.70 -1.89 0.02; Rh(s) -1.36 1.53 -1.33; Rh(s) -2.88 -0.32 0.10; Rh(s) -4.85 1.52 0.07; Rh(s) -3.47 3.23 -1.40; Rh(s) -1.00 4.10 -0.64; Rh(s) -3.15 5.79 -0.65"}}, "run_times": ["a search for a fragment's poses with the learned potential PET-MAD (80 atoms): 659 s on 16 vCPUs (Intel Xeon).", "a search for a step's saddles with the learned potential PET-MAD (81 atoms): 1,824 s on 16 vCPUs (AMD EPYC).", "rev-vdW-DF2 search for a saddle and its ends in our DFT code, with the learned potential PET-MAD choosing the steps, 2 runs (81 atoms): 362 to 991 s each on 16 vCPUs (AMD EPYC).", "rev-vdW-DF2 relaxation of a slab in our DFT code (72 atoms): 34 s on 16 vCPUs (AMD EPYC).", "rev-vdW-DF2 single point on a slab in our DFT code, with a search for lower electronic states, 3 runs (72 to 81 atoms): 25 to 537 s each on 16 vCPUs (AMD EPYC, Intel Xeon).", "r²SCAN+rVV10 single point on a slab in our DFT code, with a search for lower electronic states, 2 runs (72 to 81 atoms): 122 to 145 s each on 16 vCPUs (AMD EPYC).", "optB88-vdW single point on a slab in our DFT code, with a search for lower electronic states, 2 runs (72 to 81 atoms): 38 to 145 s each on 16 vCPUs (AMD EPYC).", "RPBE single point on a slab in our DFT code, with a search for lower electronic states, 2 runs (72 to 81 atoms): 29 to 51 s each on 16 vCPUs (AMD EPYC).", "searches for saddles and their ends with a learned potential, and not DFT (81 atoms): 22 s on one shared H100.", "rev-vdW-DF2 force constants of an adsorbate by finite differences in our DFT code, 2 runs (81 atoms): 563 to 615 s each on 16 vCPUs (AMD EPYC)."]}